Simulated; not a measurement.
{"formula": "Ba2Hg3Sn", "space_group": "Cm", "property": "Bader charges", "method": {"name": "r²SCAN, with Bader's analysis of the density", "program": "our DFT code", "known_error": "In our tests on over 100 crystals, our DFT code's and VASP's mean charges of an element differed by 0.01 e in the median, and by about 0.3 e at most, in perchlorates, where our DFT code's match a calculation with all the electrons."}, "notes": ["Sites are numbered by element in the order of the structure's list, and are given only where an element's atoms differ by 0.05 e or more.", "A Bader charge is not an oxidation state: in a salt it's usually smaller, and in an alloy it also counts how the atoms share the space.", "Our own script averages the atoms' charges, and gives any maximum of the density on a bond between two like atoms of a non-metal or metalloid to those atoms.", "Electrons between the atoms, as in an electride, count as an atom's unless the density has a maximum there.", "The values leave out spin–orbit coupling."], "values": {"mean_charges_e": {"Ba": 1.28, "Hg": -0.64, "Sn": -0.65}, "charges_of_unlike_sites_e": {"Hg1": -0.6, "Hg2": -0.62, "Hg3": -0.69}, "mean_basin_volumes_Å3": {"Ba": 28.8, "Hg": 32.7, "Sn": 35.8}}, "structure": {"cell": {"a": 12.161, "b": 5.145, "c": 8.323, "beta": 132.63}, "sites": [["Ba", "2a", 0, 0, 0], ["Ba", "2a", 0.0603, 0, 0.5721], ["Hg", "2a", 0.3571, 0, 0.5609], ["Hg", "2a", 0.6939, 0, 0.4142], ["Hg", "2a", 0.692, 0, 0.9795], ["Sn", "2a", 0.368, 0, 0.1724]], "relaxed_in": "r²SCAN", "starting_structure": "a calculated one from the Alexandria database"}, "ground_state": {"method": "r²SCAN", "program": "our DFT code", "energy_above_hull_meV_per_atom": 0, "magnetic_order": "none"}, "run_times": {"this_property": ["Our DFT code, r²SCAN single point with Bader charges (6 atoms, 480 k-points): 59 s on 4 vCPUs (Intel Xeon)."]}}